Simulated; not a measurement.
{"formula": "SrAu3Zn2", "space_group": "P6/mmm", "property": "relaxed structure and formation energy", "method": {"name": "r²SCAN", "program": "our DFT code", "known_error": "On alloys and other crystals with few anions or none in our tests, it missed measured formation enthalpies by 0.05 eV per atom and volumes by 1.5% on average. Its competing phases and elements may have used any of our builds. Put on one zero, their energies agreed within 0.13 meV per atom in nine of ten, but about one magnetic run in fifty ended in another state."}, "notes": ["A learned potential took the relaxation's first steps, and DFT finished it. No distortion of lower symmetry was looked for, except any that an order of spins or orbitals brings, so the crystal may be unstable against one.", "The values with spin–orbit coupling rest on a further run, with no atom moved. All the others leave it out. In our tests on six compounds, our DFT code and VASP differed by 0.01 eV per atom on average in the coupling's effect on the formation energy.", "The hull is built from a list of measured and predicted phases of these elements, in the same method. Most of those were relaxed by a learned potential and then loosely by DFT, which in a few left the potential's cell as it was.", "In our tests the cohesive energies of 22 transition metals missed by 0.4 eV per atom on average, and a compound carries its elements' errors in proportion.", "The states at the Fermi level are averaged over about 0.1 eV.", "The formation energy is relative to fcc Sr (ferromagnetic in r²SCAN, unlike the real metal; the moments lower that metal by about 8 meV per Sr atom), fcc Au and hcp Zn."], "values": {"formation_energy_eV_per_atom": -0.501, "energy_above_hull_meV_per_atom": 54, "cohesive_energy_eV_per_atom": 3.0, "band_gap_eV": 0.0, "states_at_fermi_level_per_eV_per_atom": 0.33, "unenhanced_sommerfeld_coefficient_mJ_per_K2_per_mol_of_atoms": 0.77, "density_g_per_cm3": 11.11, "volume_Å3_per_atom": 20.15, "magnetic_order": "none", "formation_energy_with_spin_orbit_eV_per_atom": -0.514, "band_gap_with_spin_orbit_eV": 0.0, "states_at_fermi_level_with_spin_orbit_per_eV_per_atom": 0.4, "dimensions_of_bonding": 3, "is_polar": false, "nearest_neighbours_Å": {"Au–Zn": 2.64, "Sr–Zn": 3.39}, "neighbours": {"Sr": "6 Zn at 3.39 Å, 12 Au at 3.57 Å and 2 Sr at 4.06 Å", "Au": "4 Zn at 2.64 Å, 4 Au at 2.93 Å and 4 Sr at 3.57 Å", "Zn": "6 Au at 2.64 Å, 3 Sr at 3.39 Å and 3 Zn at 3.39 Å"}, "lowest_mixture_of_other_formulas": [{"formula": "Sr2Au6Zn3", "space_group": "R-3c", "share_of_atoms": 0.802, "formation_energy_eV_per_atom": -0.593, "structure_is_from": "the Materials Project"}, {"formula": "SrAu4Zn9", "space_group": "I4/mcm", "share_of_atoms": 0.146, "formation_energy_eV_per_atom": -0.346, "structure_is_by_analogy": true}, {"formula": "SrAu2Zn2", "space_group": "I4/mmm", "share_of_atoms": 0.052, "formation_energy_eV_per_atom": -0.558, "structure_is_from": "OQMD"}], "energy_above_that_mixture_meV_per_atom": 54}, "structure": {"cell": {"a": 5.868, "c": 4.055}, "sites": [["Sr", "1a", 0, 0, 0], ["Au", "3g", 0.5, 0, 0.5], ["Zn", "2c", "1/3", "2/3", 0]], "relaxed_in": "r²SCAN", "before_relaxation": {"source": "a calculated one from the Alexandria database", "space_group": "P6/mmm", "cell": {"a": 5.834, "c": 4.235}, "sites": [["Sr", "1a", 0, 0, 0], ["Au", "3g", 0.5, 0, 0.5], ["Zn", "2c", "1/3", "2/3", 0]]}}, "notes_on_the_results": {"notes": ["Another structure of this formula, one from Alexandria in space group Cmcm, lies 46 meV per atom below the crystal. That structure has a formation energy of −0.547 eV per atom and 20.9 Å³ per atom, and is listed with 12 atoms in its primitive cell. On its own mesh of k-points, that structure's gap is zero in r²SCAN.", "No lower state came from starting with parallel spins."]}, "run_times": {"relaxation_and_ground_state": ["The learned potential PET-MAD, first guess at the structure, which DFT may not use (6 atoms): 9 s on 4 vCPUs (AMD EPYC).", "Our DFT code, r²SCAN single point, 5 runs (6 atoms): from 6 s (324 k-points, light settings) to 14 s (972 k-points) on 4 vCPUs (Intel Xeon), summing to 54 s.", "Our DFT code, r²SCAN relaxation (6 atoms, 441 k-points, 6 steps): 21 s on 4 vCPUs (Intel Xeon).", "Our DFT code, r²SCAN relaxation (6 atoms, 972 k-points, 7 steps): 32 s on 16 vCPUs (Intel Xeon).", "Our DFT code, r²SCAN single point with band energies (6 atoms, 490 k-points, bands at 164 k-points): 19 s on 4 vCPUs (Intel Xeon).", "Our DFT code, r²SCAN single point with density of states (6 atoms, 175 k-points, 1,400-point k-mesh for the density of states): 13 s on 4 vCPUs (Intel Xeon).", "Our DFT code, r²SCAN+SOC single point with density of states (6 atoms, 175 k-points, 1,400-point k-mesh for the density of states): 8 s on 16 vCPUs (AMD EPYC).", "Together these used 18 vCPU-minutes."]}}